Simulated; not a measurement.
{"property": "adsorption energy", "adsorbate": "GaCl3", "adsorbate_name": "gallium trichloride", "adsorbate_formula": "Cl3Ga", "surface": "bare amorphous InGaZnO₄", "series": ["Adsorption of compounds of Ga on bare amorphous InGaZnO₄, changing the ligands", "Adsorption of the compounds MCl3 on bare amorphous InGaZnO₄, changing the central atom M"], "definition": "The energy of the slab with one adsorbate, less those of the relaxed clean slab and the free adsorbate, so that a negative one means binding. It has no zero-point, thermal or spin–orbit term.", "method": "Plane-wave PAW DFT, with a dipole correction and Gaussian smearing of 0.01 eV, extrapolated to none. r²SCAN+rVV10 relaxed the slabs at a cutoff of 570 eV with the Γ point. rev-vdW-DF2, RPBE-D3, HSE06-D3 and ωB97M-V are self-consistent single points on those structures, at 510 eV (570 for ωB97M-V). D3 is the dftd3 library's, with zero damping for RPBE and Becke–Johnson damping for HSE06. The free adsorbate is in a box, at Γ. The DFT code's cutoffs are the middle of a smooth edge, and its single points have its search for lower electronic states. The slab's runs have no spin, and that with the adsorbate was tested for a magnetic state.", "slab": "The slab was cut from a glass that the learned potential PET-MAD-S 1.6 quenched from the melt, and that r²SCAN+rVV10 relaxed to zero stress. Its lower part is held, and carries three split water molecules. That potential placed the water, and annealed the slab, and r²SCAN+rVV10 then chose among several forms. Its cell has 51 O, 12 Zn, 12 In, 12 Ga and 6 H, and one adsorbate on one side, which is 0.86 per nm².", "search": "The learned potential PET-MAD with D3 and another learned potential proposed poses from 208 starts and 48 further moves. DFT took a few steps in 10 trials, and went on to relax 2. The search was for the whole molecule, and didn't look for its reactions, whose products may lie much lower. Starts were put in contact, so a barrier may lie between the gas and a structure here.", "known_errors": "Against 25 measured energies of small molecules on bare MgO, TiO₂ and ZnO, r²SCAN+rVV10 passed our check. It missed them by 0.12 eV on average (20% of their mean), always binding too strongly, and changes between like cases by 0.08 eV (23%). The other methods' errors in the energies were 9% in rev-vdW-DF2, 17% in RPBE-D3, 24% in HSE06-D3 and 19% in ωB97M-V. None of those adsorbates had Cl or Ga, so this case counts as unchecked. In 76 adsorptions of molecules on silicon and, less often, its oxide and nitride, mostly weak ones, the mean differences from our values corrected to CCSD(T) were 8% (0.05 eV) for r²SCAN+rVV10, 10% for rev-vdW-DF2, 12% for ωB97M-V, 15% for RPBE-D3 and 17% for HSE06-D3. In 70 random cases, two searches that were at least as thorough as this one differed by over 0.05 eV in five (by up to 1.2 eV, or about 50%), and in a sixth only one of them found a minimum with the molecule whole. So a lower structure is missed in a few per cent or more. In 25 cases, 1.3 to 2 times the area moved the energy by 0.02 eV on average (1%), and 0.19 at most. In 27 cases on nine crystalline faces, a slab half as thick again moved it by 0.01 eV on average (1%) and 0.08 at most, but on rutile TiO₂(110) the thickness moved it by up to 0.3 eV (12%). ", "notes": ["This is one patch of 1.2 nm² of one glass, whose sites differ from each other and from other patches'.", "The energies count from a single molecule, but its vapour can be largely dimers or larger clusters, from which it would bind less strongly."], "doubts": ["Some of these results are doubtful; see the notes after them."], "adsorption_energy_eV": {"r²SCAN+rVV10": -3.21, "rev-vdW-DF2": -2.64, "RPBE-D3": -2.36, "HSE06-D3": -3.2, "ωB97M-V": -3.22}, "agreement": "The 5 functionals agree on the sign. They span 0.86 eV, or 27% of r²SCAN+rVV10's value.", "in_r²SCAN+rVV10": {"geometry": {"about": "A bond here is a distance within 0.4 Å of the sum of two covalent radii, or 0.3 Å with H.", "binding": "1 of its Cl is bonded to 1 Zn of the surface; its Ga is bonded to 2 O of the surface; 1 of its Cl is bonded to 1 In of the surface.", "bonds_to_the_surface": {"adsorbate Cl (which had bonds to 1 Ga) to surface Zn (which had bonds to 3 O)": {"ang": [2.23], "bond_index_ICOBI": [0.27]}, "adsorbate Ga (which had bonds to 3 Cl) to surface O (which had bonds to 1 Ga and 1 In)": {"ang": [1.91], "bond_index_ICOBI": [0.51]}, "adsorbate Ga (which had bonds to 3 Cl) to surface O (which had bonds to 1 Ga, 1 In and 1 Zn)": {"ang": [1.97], "bond_index_ICOBI": [0.49]}, "adsorbate Cl (which had bonds to 1 Ga) to surface In (which had bonds to 4 O)": {"ang": [2.61], "bond_index_ICOBI": [0.4]}}, "height_of_its_lowest_Ga_over_the_outermost_O_ang": 0.38, "its_most_changed_bonds_free_and_adsorbed_ang": {"Ga–Cl": [[2.1, 2.522], [2.1, 2.336], [2.1, 2.154]]}, "angles_free_and_adsorbed_deg": {"at its bonded Ga": [[120.0, 120.0, 120.0], [81.8, 94.7, 134.3]]}, "largest_move_in_the_slab_but_for_H_ang": {"O": 0.34}, "shortest_distance_to_its_periodic_images_ang": 7.3}, "parts_of_the_energy_eV": {"straining_the_slab": 1.03, "straining_the_adsorbate": 2.63, "joining_the_two_in_those_shapes": -6.87}, "rVV10's_term_within_the_whole_eV": -0.45, "bader_charges_e": {"net_on_the_adsorbate's_atoms": 0.01, "at_its_closest_bonds_before_and_after": {"surface Zn (which had bonds to 3 O)": [1.28, 1.26], "surface O (which had bonds to 1 Ga and 1 In)": [-1.18, -1.28], "adsorbate Ga (which had bonds to 3 Cl)": [1.61, 1.8], "surface O (which had bonds to 1 Ga, 1 In and 1 Zn)": [-1.27, -1.32]}}, "dipole_of_the_free_adsorbate_debye": 0.0, "shift_of_the_vacuum_level_on_adsorption_eV": 0.44, "vibrations": {"about": "Harmonic and unscaled. The slab is fixed but for atoms bonded to the adsorbate (unless 6.5 or more times as heavy as their partner), so some modes are partly the slab's. The zero-point change is with all of it fixed. The adsorbed list has only modes with over 12% of their kinetic energy on the adsorbate, so it may lack the Ga–O stretching against the surface, in which mostly the slab's lighter atom moves. Modes against the surface are rough, and those under 100 cm⁻¹ aren't listed.", "free_per_cm": [464, 464, 378, 138, 125, 125], "adsorbed_per_cm": [402, 347, 329, 284, 224, 199, 167, 159, 145, 139, 126, 116, 104], "change_of_zero_point_energy_on_adsorption_eV": 0.03}, "other_relaxed_structures": [{"binding": "Its Ga is bonded to 1 O of the surface; 1 of its Cl is bonded to 1 Zn of the surface; 1 of its Cl is bonded to 1 In of the surface.", "closest_bonds": ["adsorbate Ga (which had bonds to 3 Cl) to surface O (which had bonds to 1 Ga and 1 In), 1.84 Å", "adsorbate Cl (which had bonds to 1 Ga) to surface Zn (which had bonds to 3 O), 2.35 Å"], "energy_from_the_same_zero_eV": -2.89}], "structure": {"about": "In Å, from the slab's nearest atom, with z along the outward normal.", "cell_ang": [[10.829, 0.0, 0.0], [0.318, 10.751, 0.0], [0.0, 0.0, 32.0]], "adsorbate": ["Ga -1.03 -1.57 0.38", "Cl -2.70 -0.70 1.42", "Cl 1.04 -2.43 1.05", "Cl -1.75 -3.95 0.78"], "nearest_atoms_of_the_slab": ["O 0.00 0.00 0.00", "O -1.68 -1.76 -1.46", "Zn -2.12 -3.75 -1.41", "In 1.75 -0.77 -0.83", "O 1.07 -2.22 -2.15", "Ga -2.86 -0.36 -1.98", "O -0.72 -4.89 -2.27", "Ga -0.37 1.35 -1.15", "O -2.25 1.27 -1.41", "O -3.95 -3.87 -1.96", "Zn 1.28 -4.07 -2.08", "O -4.07 -6.64 -0.13", "Zn 0.21 -6.36 -1.19", "O 3.64 -0.25 -0.68"]}}, "orbital_levels_from_the_vacuum_eV": {"about": "A thin slab's edges differ from a thick crystal's, and may be those of either face. An empty level within 1.2 eV of the vacuum is left out.", "r²SCAN+rVV10": {"clean_slab_over_the_whole_zone": {"highest_filled": -7.22, "lowest_empty": -5.28}, "free_adsorbate": {"highest_filled": -8.37, "lowest_empty": -2.71}, "with_the_adsorbate_on_the_mesh": {"highest_filled": -7.71, "lowest_empty": -5.71, "shares_of_those_on_the_adsorbate": [0.0, 0.02]}}, "HSE06": {"clean_slab_over_the_whole_zone": {"highest_filled": -8.01, "lowest_empty": -4.99}, "free_adsorbate": {"highest_filled": -9.06, "lowest_empty": -2.45}, "with_the_adsorbate_on_the_mesh": {"highest_filled": -8.57, "lowest_empty": -5.44, "shares_of_those_on_the_adsorbate": [0.0, 0.01]}}}, "notes_on_the_results": {"doubts": ["It counts as whole, but has 1 Ga–Cl bond stretched by over 18%, and so has gone part of the way to a reaction."]}, "runs_below": "They are those on the slab with its adsorbate, and any that ran out of memory. The references' had like inputs, and are left out with their warnings. The first steps were stopped after six on purpose, which the DFT code can call a failure.", "run_times": ["relaxations with a learned potential, and not DFT (97 atoms): 26 s on one shared H100.", "search for poses with the learned potential PET-MAD-S 1.6.0 and D3 (97 atoms): 867 s on 16 vCPUs (AMD EPYC).", "r²SCAN+rVV10 first steps from several poses in the DFT code, 3 runs (97 atoms): 136 to 370 s each on 8 vCPUs (AMD EPYC).", "r²SCAN+rVV10 forces at displaced structures, for vibrations, in the DFT code (97 atoms): 1,904 s on 8 vCPUs (Intel Xeon).", "r²SCAN+rVV10 single point, 2 runs (97 atoms): 83 to 472 s each on 8 vCPUs (AMD EPYC, Intel Xeon).", "rev-vdW-DF2 and RPBE single points (97 atoms): 39 s on 8 vCPUs (AMD EPYC).", "HSE06 single point (97 atoms): 372 s on 8 vCPUs (AMD EPYC).", "ωB97M-V single point (97 atoms): 766 s on 8 vCPUs (AMD EPYC)."]}